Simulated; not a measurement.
{"formula": "SrAuZn2Sn", "space_group": "Imm2", "property": "plasma frequency and Fermi velocity", "method": {"name": "r²SCAN", "program": "The DFT code and BoltzTraP2 26.3.1", "known_error": "In our tests on 28 metals, its plasma frequencies missed the measured ones by 13% in the median and were mostly too high, most of all in the magnets Fe and FeSn, at 1.7 and 2.6 times the measured."}, "notes": ["BoltzTraP2 interpolated the bands from 306 irreducible k-points. The sums over the Fermi surface are at 300 K, without spin–orbit coupling. The plasma frequency is Drude's, unscreened. All electrons are taken to have one mean free path λ, which isn't calculated. Correlations that make electrons heavier are left out.", "The remaining notes are on the crystal's structure and ground state.", "r²SCAN puts grey tin, the reference for Sn, about 0.1 eV per atom too far below white tin, the metal (against the real difference in Mehl et al., arXiv:2010.07168). So a metal's formation energy can be about 0.1 eV too high for each Sn atom, as our fit to measured intermetallics also finds, with a wide scatter. That changes its energy above the hull only where elemental Sn is a competing phase."], "structure": {"cell": {"a": 4.356, "b": 4.434, "c": 11.575}, "sites": [["Sr", "2a", 0, 0, 0], ["Au", "2a", 0, 0, 0.3932], ["Zn", "2a", 0, 0, 0.614], ["Zn", "2b", 0, 0.5, 0.7468], ["Sn", "2b", 0, 0.5, 0.2496]], "relaxed_in": "r²SCAN", "starting_structure": "a calculated one from the Alexandria database"}, "values": {"plasma_frequency_eV": 5.45, "rms_fermi_velocity_1e5_m_per_s": 7.86, "resistivity_times_mean_free_path_1e-16_ohm_m2": 13.6, "lowest_plasma_frequency_eV": 4.98, "highest_plasma_frequency_eV": 5.74, "resistivity_times_mean_free_path_along_best_axis_1e-16_ohm_m2": 11.9, "resistivity_times_mean_free_path_along_worst_axis_1e-16_ohm_m2": 17.7}, "ground_state": {"method": "r²SCAN", "program": "dft", "energy_above_hull_meV_per_atom": 59, "magnetic_order": "none"}, "notes_on_the_results": {"notes": ["The plasma frequency is 5.74 eV along b, 5.59 along a and 4.98 along c, with a root mean square of 5.45. On their own k-mesh, these sums have 0.41 states per eV and atom at the Fermi level.", "The resistivity times λ is 11.9 × 10⁻¹⁶ Ω m² along a, 12.6 along b and 17.7 along c, with a harmonic mean of 13.6."]}, "run_times": {"this_property": ["r²SCAN single point with band energies, 3 runs (5 atoms, 392 k-points): from 30 s (bands at 143 k-points) to 60 s (bands at 320 k-points) on 4 vCPUs (Intel Xeon), summing to 2.4 min.", "BoltzTraP2, band interpolation and Boltzmann transport, 2 runs (5 atoms, 4 bands): 7 s (143 irreducible k-points) and 9 s (306 irreducible k-points) on 4 vCPUs (AMD EPYC).", "Together these used 10 vCPU-minutes."]}}